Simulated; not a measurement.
{"material": "amorphous SiO₂/largely crystalline HfO₂ with an oxide layer of 75% Dy and 25% Lu", "family": "dipole layers between amorphous silica and largely crystalline hafnia", "design": {"dopant": "Dy", "codopant": "Lu", "share": 25}, "added_cations_1e14_per_cm2": {"Dy": 5.44, "Lu": 1.81}, "method": "Learned potentials made this structure. NEP89 quenched the two films, and PET-MAD relaxed them, and then, with every mass set to 25 u, melted the middle of the stack at 5000 K, held it at 3200 K for 4.5 ps, cooled it to 1400 K in 9 ps and then to 100 K, and relaxed it. r²SCAN in our DFT code at 500 eV (PAW, Γ point, dipole correction) then relaxed it for up to 12 steps, towards 0.12 eV/Å. Atoms tagged 0 stayed where the potentials put them, and those tagged 2 moved as one body. The undoped stacks' and crystalline oxides' values were calculated beforehand in our DFT code, with the same PAW files. A threshold shift is the vacuum step of a blank, which is the same stack with a layer of HfO₂, less this stack's. The learned potential is poor for open 4f shells, so it melted Y in place of Dy, and only the DFT relaxation tells the two apart. There Dy is trivalent, with its 4f electrons held in the core, so their levels are left out of the gap.", "check_against_measurements": "This method missed its check: for six elements, differences between mean shifts were 0.32 V off, where 0.25 was allowed and predicting no change gives 0.44. That supports a large change's direction, and not its size. The other quantities are unchecked. Measured with Dy alone, in other stacks: about −0.25 V from a 1 nm cap, of which an unknown share reached the interface (Van Elshocht et al., Journal of Vacuum Science and Technology B 27, 209, 2009). No measured shift was compared for Lu.", "limits": "There is no silicon channel, gate metal or fixed charge, and the layer was put at the interface by hand. The potentials have no explicit long-range electrostatics. PET-MAD's energies favour large dipoles more than r²SCAN's do, so it probably exaggerates differences between layers. The slab's free faces can set its gap. The melt's height is fixed by an assumed volume for each oxide, which the added thickness mostly repeats.", "note": "This is one small glass. Its step scatters from glass to glass by 0.6 to 1.2 V, depending on the layer, so only the mean of many is a prediction. A state's shares are as our DFT code divides it among the atoms, and another division would give other shares.", "caution": "Some of these results are doubtful; see the notes after them.", "zero_of_the_shifts": "The blank only adds HfO₂ to HfO₂, which should shift nothing, yet its vacuum step lies 0.26 ± 0.05 V from that of the stack with no layer, for an unknown cause. So the zero of these shifts is unsure by about that much, and those from the blank were mostly more negative than the measured ones.", "threshold_shift_of_all_cells_V": {"mean": -0.38, "standard_error": 0.07, "cells": 128, "mean_from_the_stack_with_no_layer": -0.116}, "r2SCAN": {"vacuum_step_hafnia_less_silica_eV": -1.674, "slab_gap_eV": 3.96, "highest_filled_state_shares": {"O": 0.94, "Si": 0.0, "Hf": 0.04, "Dy": 0.01, "Lu": 0.01}, "lowest_empty_state_shares": {"O": 0.44, "Si": 0.0, "Hf": 0.54, "Dy": 0.01, "Lu": 0.0}, "threshold_shift_V": 0.081, "largest_force_left_eV_per_angstrom": 0.367, "dopants": {"Dy": {"effective_coordination_number": 5.35, "oxygen_bond_angstrom": 2.276, "share_of_its_oxygens_on_Si": 0.5, "share_of_its_oxygens_on_Hf": 0.58}, "Lu": {"effective_coordination_number": 6.22, "oxygen_bond_angstrom": 2.268, "share_of_its_oxygens_on_Si": 0.23, "share_of_its_oxygens_on_Hf": 0.85}}, "Si_O_Si_bridges": 40, "oxygens_on_one_Si": 16, "O_O_bonds": 0}, "structure_from_the_learned_potentials": {"cell_angstrom": [10.5, 10.5, 29.0], "elements": "O O O Si O Si O Si O O O Si Si O Si O Si O O Si O O O Si Si O O O Si Si O Si O Si O Si O Si O Si O O Si O Si O O O O Si O O O O O O O O O O Si O Si O Si O O O O O Si O O O O O Hf O Hf Hf Hf Hf O O O O Hf O O Hf O O Hf O O Hf O O Hf O O O Hf O O O O Hf O Hf Hf O O O Hf O Hf O Hf O Hf O O Hf O O O O O O O O O O Hf Hf O Hf O Hf O O Hf O Dy O O O Dy Dy O O Dy O O O Dy O Lu Dy O O Lu O", "tags": "00010110010111000001011011011100011010101001101101001010110000110101000111112111221121212222221222112111212122122211121211122221211211212212211211111111111111111111", "positions_angstrom": [[5.747, 2.725, 7.644], [1.735, 3.892, 5.675], [0.318, 4.396, 7.821], [6.531, 2.802, 9.122], [6.294, 5.914, 7.504], [6.117, 3.522, 12.08], [1.408, 3.565, 9.977], [0.259, 4.372, 6.194], [9.318, 0.576, 5.413], [9.142, 7.27, 12.212], [5.131, 6.697, 5.408], [3.373, 8.317, 16.709], [0.796, 4.909, 9.285], [2.534, 1.986, 12.04], [8.843, 1.992, 6.073], [10.344, 5.91, 5.791], [7.461, 5.685, 8.606], [9.013, 8.357, 6.053], [1.593, 8.544, 7.777], [6.68, 8.079, 10.576], [6.5, 4.325, 5.453], [5.619, 8.899, 9.692], [2.18, 9.173, 15.984], [5.953, 2.95, 6.054], [1.679, 7.794, 9.221], [6.167, 7.806, 12.068], [3.918, 0.04, 8.64], [10.248, 5.538, 10.411], [1.616, 5.492, 13.386], [4.21, 8.958, 8.966], [9.634, 3.344, 5.584], [9.035, 6.769, 6.255], [1.346, 0.962, 8.446], [1.466, 3.041, 11.523], [5.613, 2.128, 12.841], [6.416, 5.857, 5.874], [0.438, 8.046, 10.248], [2.049, 9.017, 6.295], [7.186, 1.36, 9.591], [10.226, 0.905, 8.476], [7.167, 6.677, 9.872], [4.352, 7.884, 7.746], [3.193, 3.701, 6.403], [1.803, 6.176, 9.026], [10.426, 6.921, 11.317], [0.735, 9.336, 5.437], [3.019, 8.387, 9.916], [8.715, 4.568, 15.866], [9.304, 1.963, 7.642], [5.899, 1.252, 14.245], [8.743, 6.346, 7.828], [9.842, 10.011, 7.75], [2.078, 4.366, 12.315], [4.4, 3.028, 5.49], [7.84, 9.315, 10.676], [3.531, 5.275, 6.884], [5.77, 3.274, 10.499], [5.133, 4.626, 12.704], [7.236, 1.981, 5.738], [2.794, 10.474, 6.402], [9.833, 9.723, 6.15], [7.792, 6.409, 5.3], [8.173, 0.428, 10.526], [7.682, 3.798, 12.556], [3.943, 6.858, 6.51], [9.668, 0.758, 9.984], [7.516, 4.09, 8.923], [1.101, 6.729, 12.478], [2.828, 7.73, 5.697], [3.059, 2.506, 7.525], [2.815, 0.906, 7.755], [4.533, 1.575, 15.05], [9.854, 2.135, 14.957], [3.471, 3.772, 17.836], [10.183, 0.129, 17.19], [9.88, 7.226, 15.514], [0.424, 5.603, 23.27], [2.126, 5.439, 19.742], [8.548, 0.77, 16.2], [0.182, 8.962, 16.105], [2.175, 8.268, 22.165], [7.422, 5.604, 23.27], [8.242, 2.302, 17.535], [2.955, 5.677, 14.258], [7.424, 6.856, 21.686], [8.417, 0.247, 19.436], [9.173, 8.267, 22.168], [5.706, 0.41, 19.457], [7.421, 4.132, 21.882], [5.67, 3.016, 22.172], [0.422, 9.383, 21.882], [9.171, 4.456, 23.697], [7.424, 0.352, 23.276], [7.421, 1.606, 21.694], [7.749, 7.575, 18.523], [0.423, 0.351, 23.276], [5.677, 9.705, 23.697], [2.173, 4.454, 23.7], [0.386, 3.559, 16.052], [4.905, 5.82, 19.067], [7.426, 9.385, 21.879], [0.418, 4.841, 14.264], [6.685, 6.316, 19.609], [5.791, 2.411, 17.63], [5.668, 1.648, 23.648], [2.317, 3.218, 15.556], [2.171, 6.896, 23.638], [1.247, 7.098, 19.126], [5.673, 6.899, 23.64], [3.922, 5.604, 23.268], [6.899, 3.794, 16.629], [3.919, 4.131, 21.88], [9.171, 9.703, 23.7], [9.174, 1.646, 23.648], [7.05, 9.468, 18.785], [7.382, 4.978, 18.209], [3.834, 4.274, 19.676], [2.17, 1.644, 23.651], [8.947, 2.332, 13.185], [5.67, 4.458, 23.694], [3.872, 9.899, 19.608], [5.677, 3.247, 20.114], [2.618, 0.651, 18.834], [2.171, 3.014, 22.175], [0.422, 6.856, 21.685], [3.923, 6.856, 21.685], [2.175, 9.702, 23.695], [9.265, 9.862, 14.82], [9.175, 6.897, 23.642], [9.983, 5.916, 19.427], [2.078, 3.028, 20.123], [0.422, 1.604, 21.693], [2.61, 7.11, 17.559], [5.744, 8.26, 20.032], [9.171, 3.016, 22.174], [0.477, 4.125, 19.342], [3.92, 1.605, 21.693], [5.676, 8.268, 22.166], [9.317, 2.918, 20.005], [3.925, 0.351, 23.275], [3.927, 9.384, 21.882], [7.172, 10.078, 16.949], [7.141, 2.01, 19.284], [0.423, 4.131, 21.883], [7.8, 8.955, 13.314], [7.232, 2.031, 14.889], [2.271, 8.567, 20.046], [5.384, 4.737, 15.645], [3.559, 3.106, 13.63], [5.248, 6.556, 13.908], [4.303, 7.438, 15.728], [0.554, 2.637, 17.874], [3.67, 1.786, 17.111], [4.236, 9.242, 17.743], [6.245, 10.24, 13.995], [8.226, 0.81, 12.126], [0.166, 0.986, 19.235], [7.218, 7.122, 14.428], [3.418, 5.361, 16.423], [8.922, 5.925, 14.083], [10.458, 2.768, 12.072], [0.64, 5.112, 17.351], [9.187, 6.266, 17.411], [10.487, 8.087, 17.909]]}, "structure_after_r2SCAN": {"cell_angstrom": [10.5, 10.5, 29.0], "elements": "O O O Si O Si O Si O O O Si Si O Si O Si O O Si O O O Si Si O O O Si Si O Si O Si O Si O Si O Si O O Si O Si O O O O Si O O O O O O O O O O Si O Si O Si O O O O O Si O O O O O Hf O Hf Hf Hf Hf O O O O Hf O O Hf O O Hf O O Hf O O Hf O O O Hf O O O O Hf O Hf Hf O O O Hf O Hf O Hf O Hf O O Hf O O O O O O O O O O Hf Hf O Hf O Hf O O Hf O Dy O O O Dy Dy O O Dy O O O Dy O Lu Dy O O Lu O", "tags": "00010110010111000001011011011100011010101001101101001010110000110101000111112111221121212222221222112111212122122211121211122221211211212212211211111111111111111111", "positions_angstrom": [[5.747, 2.725, 7.644], [1.735, 3.892, 5.675], [0.318, 4.396, 7.821], [6.528, 2.804, 9.088], [6.294, 5.914, 7.504], [6.001, 3.586, 11.968], [1.211, 3.577, 10.008], [0.259, 4.372, 6.194], [9.318, 0.576, 5.413], [9.002, 7.407, 12.044], [5.131, 6.697, 5.408], [3.09, 8.636, 16.272], [0.703, 4.942, 9.294], [2.387, 2.109, 12.073], [8.843, 1.992, 6.073], [10.344, 5.91, 5.791], [7.461, 5.685, 8.606], [9.013, 8.357, 6.053], [1.593, 8.544, 7.777], [6.744, 8.119, 10.505], [6.5, 4.325, 5.453], [5.58, 8.878, 9.7], [1.921, 9.425, 15.458], [5.953, 2.95, 6.054], [1.65, 7.81, 9.212], [6.242, 7.895, 12.015], [3.918, 0.04, 8.64], [10.116, 5.631, 10.35], [1.443, 5.736, 13.234], [4.188, 8.955, 8.97], [9.634, 3.344, 5.584], [9.035, 6.769, 6.255], [1.346, 0.962, 8.446], [1.265, 3.1, 11.564], [5.42, 2.236, 12.72], [6.416, 5.857, 5.874], [0.325, 8.154, 10.082], [2.049, 9.017, 6.295], [7.172, 1.36, 9.49], [10.226, 0.905, 8.476], [7.15, 6.656, 9.87], [4.352, 7.884, 7.746], [3.193, 3.701, 6.403], [1.757, 6.182, 9.079], [10.297, 7.072, 11.169], [0.735, 9.336, 5.437], [2.99, 8.383, 9.919], [8.441, 4.866, 15.587], [9.304, 1.963, 7.642], [5.687, 1.272, 14.072], [8.743, 6.346, 7.828], [9.842, 10.011, 7.75], [1.834, 4.485, 12.288], [4.4, 3.028, 5.49], [7.907, 9.291, 10.336], [3.531, 5.275, 6.884], [5.7, 3.285, 10.4], [5.053, 4.776, 12.493], [7.236, 1.981, 5.738], [2.794, 10.474, 6.402], [9.833, 9.723, 6.15], [7.792, 6.409, 5.3], [8.141, 0.399, 10.408], [7.575, 3.783, 12.478], [3.943, 6.858, 6.51], [9.663, 0.8, 9.979], [7.516, 4.09, 8.923], [1.045, 6.95, 12.252], [2.828, 7.73, 5.697], [3.059, 2.506, 7.525], [2.815, 0.906, 7.755], [4.326, 1.646, 14.876], [9.594, 2.5, 14.939], [3.023, 3.997, 17.541], [10.07, 0.389, 16.965], [9.319, 7.807, 14.877], [-0.139, 5.896, 22.885], [1.587, 5.75, 19.432], [8.409, 1.152, 16.183], [-0.079, 9.343, 15.63], [1.612, 8.56, 21.78], [6.86, 5.896, 22.885], [7.881, 2.712, 17.296], [2.776, 5.911, 14.11], [6.862, 7.149, 21.301], [7.847, 0.576, 18.913], [8.61, 8.56, 21.783], [5.16, 0.726, 19.037], [6.859, 4.425, 21.497], [5.107, 3.309, 21.787], [-0.14, 9.675, 21.497], [8.609, 4.748, 23.312], [6.862, 0.644, 22.891], [6.858, 1.898, 21.309], [7.229, 7.939, 18.134], [-0.14, 0.643, 22.891], [5.115, 9.997, 23.312], [1.61, 4.746, 23.314], [0.214, 3.924, 15.809], [4.385, 6.114, 18.509], [6.863, 9.677, 21.494], [0.176, 5.279, 14.131], [6.154, 6.655, 19.16], [5.475, 2.747, 17.316], [5.105, 1.941, 23.263], [2.048, 3.345, 15.303], [1.608, 7.189, 23.252], [0.79, 7.376, 18.587], [5.11, 7.191, 23.255], [3.359, 5.896, 22.883], [6.629, 4.061, 16.258], [3.357, 4.423, 21.495], [8.608, 9.995, 23.315], [8.612, 1.939, 23.263], [6.482, 9.826, 18.261], [6.905, 5.381, 17.771], [3.294, 4.608, 19.332], [1.608, 1.936, 23.266], [8.743, 2.173, 13.15], [5.108, 4.75, 23.309], [3.436, 10.09, 19.254], [5.122, 3.594, 19.745], [2.238, 0.928, 18.494], [1.608, 3.306, 21.79], [-0.14, 7.148, 21.3], [3.36, 7.149, 21.3], [1.613, 9.994, 23.31], [9.117, 10.508, 14.476], [8.613, 7.189, 23.257], [9.443, 6.338, 18.977], [1.495, 3.289, 19.748], [-0.14, 1.896, 21.308], [2.282, 7.486, 17.154], [5.159, 8.563, 19.62], [8.608, 3.308, 21.789], [-0.136, 4.515, 19.046], [3.357, 1.897, 21.308], [5.113, 8.56, 21.781], [8.678, 3.339, 19.691], [3.362, 0.643, 22.89], [3.365, 9.676, 21.496], [6.953, 10.293, 16.434], [6.731, 2.372, 18.992], [-0.14, 4.423, 21.498], [7.704, 8.967, 13.537], [7.017, 2.094, 14.694], [1.727, 8.861, 19.625], [5.041, 4.843, 15.28], [3.448, 3.315, 13.549], [4.995, 6.762, 13.593], [4.138, 7.731, 15.452], [0.041, 3.039, 17.624], [3.458, 1.998, 16.854], [3.886, 9.632, 17.305], [5.983, 10.259, 13.764], [8.033, 0.726, 11.995], [0.141, 1.356, 18.949], [6.926, 7.001, 14.389], [3.341, 5.705, 16.281], [8.548, 5.862, 13.621], [10.27, 2.792, 12.127], [0.267, 5.545, 17.072], [8.677, 6.697, 16.889], [10.085, 8.354, 17.327]]}, "notes_on_the_results": {"known_limit": "Where our DFT code holds a lanthanide's 4f shell in the core, it uses pslibrary's PAW files with an added f projector. That projector was set by agreement with VASP, so a repeat in VASP isn't wholly independent. "}, "run_times": ["melt and quench of 2 cells with the learned potential PET-MAD, 64 runs (164 atoms): 1,991 to 6,834 s each on 4 vCPUs (AMD EPYC, Intel Xeon).", "r²SCAN relaxation in our DFT code, 128 runs (164 atoms): 151 to 884 s each on 16 vCPUs (AMD EPYC, Intel Xeon).", "HSE06 single point in our DFT code, 4 runs (164 atoms): 485 to 964 s each on 16 vCPUs (AMD EPYC, Intel Xeon)."]}